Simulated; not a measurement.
{"formula": "Cs2LiEuBr6", "space_group": "Fm-3m", "property": "altermagnetism and spin splitting", "method": {"name": "r²SCAN+rVV10", "program": "dft", "known_error": "Its classing of a given order agreed with a second analysis for all 137 antiferromagnets in our tests, so it is as sure as the calculated order and structure."}, "notes": ["These values belong to the calculated collinear order, which may well not be the real one, and another order would have others.", "The remaining notes are on the crystal's structure and ground state.", "r²SCAN puts Eu's filled 4f levels too high, which narrows the gap of a compound of divalent Eu or closes it, and its volume can be 5% too small. It also binds trivalent Eu too weakly, by about 0.6 eV for each Eu atom beyond its usual error, in our test against measurement.", "Beside the open 4f shell of trivalent Ce, Eu or Yb, the gap in r²SCAN+rVV10 usually opens at the 4f levels, and was 4 to 8 times too narrow in our tests on five oxides.", "r²SCAN+rVV10 can choose the wrong magnetic order, or give one to a crystal that really has none."], "caution": "The crystal's structure or ground state is in some doubt; see the notes after the results.", "structure": {"cell": {"a": 11.042}, "sites": [["Cs", "8c", 0.25, 0.25, 0.25], ["Li", "4a", 0, 0, 0], ["Eu", "4b", 0.5, 0.5, 0.5], ["Br", "24e", 0.2439, 0, 0]], "relaxed_in": "r²SCAN+rVV10", "starting_structure": "a guess, made by putting other elements into another crystal's structure, and relaxing or resizing it with learned potentials"}, "values": {"is_altermagnet": false, "largest_spin_moment_within_a_sphere_μB": 6.25}, "ground_state": {"method": "r²SCAN+rVV10", "program": "dft", "energy_above_hull_meV_per_atom": 0, "magnetic_order": "antiferromagnetic"}, "notes_on_the_results": {"notes": ["In the calculated order, spins are opposed in 7/12 of the Eu–Eu pairs at 7.81 Å and in half at 11.04 Å. The real crystal's pattern can be another.", "It isn't an altermagnet, since a translation takes one spin's atoms to the other's, which makes the two spins' bands the same at every k-point. None of the orders that were searched is one.", "The remaining notes are on the crystal's structure and ground state.", "Its Eu has a moment of about 6 μB, which marks it as trivalent, or nearly so. The real trivalent ion has no moment in its ground state, since its orbital moment, which is left out here, cancels its spin. r²SCAN+rVV10 also puts its one empty majority-spin 4f level at or just above the Fermi level, which closes any real gap or makes it far too narrow.", "In its magnetic order, a distortion strains the crystal by up to 1.3% and shifts atoms by up to 0.01 Å, which is averaged out in the structure that is given."]}}